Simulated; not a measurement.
{"formula": "Y3Pd4Ga2", "space_group": "C2/m", "property": "plasma frequency and Fermi velocity", "method": {"name": "r²SCAN", "program": "The DFT code and BoltzTraP2 26.3.1", "known_error": "In our tests on 28 metals, its plasma frequencies missed the measured ones by 13% in the median and were mostly too high, most of all in the magnets Fe and FeSn, at 1.7 and 2.6 times the measured."}, "notes": ["BoltzTraP2 interpolated the bands from 2378 irreducible k-points. The sums over the Fermi surface are at 300 K, without spin–orbit coupling. The plasma frequency is Drude's, unscreened. All electrons are taken to have one mean free path λ, which isn't calculated. Correlations that make electrons heavier are left out."], "structure": {"cell": {"a": 10.512, "b": 4.353, "c": 8.602, "beta": 114.32}, "sites": [["Y", "2a", 0, 0, 0], ["Y", "4i", 0.3604, 0, 0.3075], ["Pd", "4i", 0.0885, 0, 0.4131], ["Pd", "4i", 0.2808, 0, 0.9272], ["Ga", "4i", 0.3422, 0, 0.6738]], "relaxed_in": "r²SCAN", "starting_structure": "a calculated one from the Alexandria database"}, "values": {"plasma_frequency_eV": 3.77, "rms_fermi_velocity_1e5_m_per_s": 4.07, "resistivity_times_mean_free_path_1e-16_ohm_m2": 15.6, "lowest_plasma_frequency_eV": 2.47, "highest_plasma_frequency_eV": 4.75, "resistivity_times_mean_free_path_along_best_axis_1e-16_ohm_m2": 10.2, "resistivity_times_mean_free_path_along_worst_axis_1e-16_ohm_m2": 31.3}, "ground_state": {"method": "r²SCAN", "program": "dft", "energy_above_hull_meV_per_atom": 43, "magnetic_order": "none"}, "notes_on_the_results": {"notes": ["The plasma frequency is 4.75 eV along b, 3.74 along c and 2.47 normal to the bc plane, with a root mean square of 3.77. On their own k-mesh, these sums have 0.66 states per eV and atom at the Fermi level.", "The resistivity times λ is 10.2 × 10⁻¹⁶ Ω m² along b, 16.1 at 2° from c and 31.3 at 2° from the normal to the bc plane, with a harmonic mean of 15.6."]}, "run_times": {"this_property": ["r²SCAN single point with band energies, 8 runs (9 atoms, 240 k-points): from 11 s (bands at 124 k-points) to 30 s (bands at 1,189 k-points) on 16 vCPUs (AMD EPYC), summing to 2.9 min.", "BoltzTraP2, band interpolation and Boltzmann transport, 4 runs (9 atoms, 7 bands): from 3 s (124 irreducible k-points) to 27 s (2,378 irreducible k-points) on 4 vCPUs (AMD EPYC), summing to 41 s.", "Together these used 49 vCPU-minutes."]}}